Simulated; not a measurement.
{"formula": "LiFeGe2O6", "space_group": "C2/c", "property": "electronic permittivity and Born charges", "method": {"name": "HSE06 perturbation theory, with the ions held, on the structure from r²SCAN+U (U = 2.5 eV on Fe), in its magnetic order", "program": "dft", "known_error": "In our tests of HSE06 on 15 magnetic insulators, beside four in which it gave no value or didn't finish, the electronic permittivity was typically 6% from the measured one, and no crystal's mean error was much over 10%, except in two compounds of Eu, whose values were 20 and 51% too high."}, "notes": ["The indices and the reflectance, at normal incidence, hold well below the gap and above the vibrations, and the polarisability is by Clausius and Mossotti's relation. A single permittivity is a mean over directions, and the single index and the reflectance follow from the mean electronic permittivity. The principal indices are listed lowest first, and the birefringence is their spread.", "Tensors have x along a and y in the plane of a and b, and a Born tensor is that of the atom at its site's listed position, with a row for each direction of the field. An element's sites are numbered in the structure's order.", "The structure's stability wasn't tested in HSE06.", "The remaining notes are on the crystal's structure and ground state.", "In our tests on oxides, the gap in r²SCAN with a U missed measured ones by 0.5 eV on average, and was about as often too wide as too narrow.", "r²SCAN+U can choose the wrong magnetic order, or give one to a crystal that really has none."], "caution": "The crystal's structure or ground state is in some doubt; see the notes after the results.", "values": {"electronic_permittivity": 3.63, "refractive_index": 1.91, "principal_refractive_indices": [1.88, 1.916, 1.923], "birefringence": 0.044, "reflectance_below_the_gap": 0.097, "electronic_polarisability_Å3_per_formula_unit": 12.2, "electronic_permittivity_tensor": [[3.66, 0, 0.07], [0, 3.67, 0], [0.07, 0, 3.58]], "born_charges_e": [{"site": "Li", "mean": 1.17, "tensor": [[1.1, 0, -0.11], [0, 1.14, 0], [-0.02, 0, 1.27]]}, {"site": "Fe", "mean": 3.73, "tensor": [[3.74, 0, -0.09], [0, 3.9, 0], [0.03, 0, 3.55]]}, {"site": "Ge", "mean": 3.51, "tensor": [[3.53, -0.7, 0.29], [-0.18, 3.46, -0.44], [0.18, 0.29, 3.52]]}, {"site": "O1", "mean": -2.13, "tensor": [[-2.47, 0.44, -0.45], [0.3, -1.75, -0.28], [-0.35, -0.25, -2.18]]}, {"site": "O2", "mean": -1.97, "tensor": [[-1.98, 0.98, 0.03], [0.84, -2.45, 0.09], [-0.04, 0.08, -1.49]]}, {"site": "O3", "mean": -1.85, "tensor": [[-1.5, -0.06, 0.23], [0, -1.78, 0.61], [0.2, 0.71, -2.27]]}]}, "structure": {"cell": {"a": 9.68, "b": 8.848, "c": 5.223, "beta": 102.96}, "sites": [["Li", "4e", 0, 0.2361, 0.25], ["Fe", "4e", 0, 0.6019, 0.25], ["Ge", "8f", 0.2009, 0.0921, 0.7812], ["O", "8f", 0.1124, 0.4183, 0.1263], ["O", "8f", 0.1226, 0.2534, 0.63], ["O", "8f", 0.1402, 0.0639, 0.0735]], "relaxed_in": "r²SCAN+U (U = 2.5 eV on Fe)", "starting_structure": "a calculated one from the Materials Project"}, "ground_state": {"method": "r²SCAN+U", "program": "dft", "energy_above_hull_meV_per_atom": 13, "magnetic_order": "antiferromagnetic"}, "notes_on_the_results": {"notes": ["The remaining notes are on the crystal's structure and ground state.", "Another structure of this formula, a measured one (COD 9013617) in space group P2_1/c, lies 5 meV per atom below the crystal."]}, "run_times": {"this_property": ["HSE06 single point (20 atoms, 24 k-points, spin-polarised): 39 s on 16 vCPUs (AMD EPYC).", "HSE06 DFPT permittivity and Born charges with their ground state (20 atoms, 24 k-points, further k-points of its own for the field's response, spin-polarised): 5.0 min on 32 vCPUs (AMD EPYC).", "Together these used 2.9 vCPU-hours."]}}